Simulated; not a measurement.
{"formula": "ScRhF6", "space_group": "R-3", "property": "electronic permittivity and Born charges", "method": {"name": "HSE06 perturbation theory, with the ions held, on the structure from r²SCAN", "program": "dft", "known_error": "In our tests of HSE06 on 19 crystals without moments, the electronic permittivity was typically 2% from the measured one, and at worst 35% too low."}, "notes": ["The indices and the reflectance, at normal incidence, hold well below the gap and above the vibrations, and the polarisability is by Clausius and Mossotti's relation. A single permittivity is a mean over directions, and the single index and the reflectance follow from the mean electronic permittivity. The principal indices are listed lowest first, and the birefringence is their spread.", "Tensors have x along a and y in the plane of a and b, and a Born tensor is that of the atom at its site's listed position, with a row for each direction of the field.", "The structure's stability wasn't tested in HSE06.", "The remaining notes are on the crystal's structure and ground state.", "In our tests on compounds of Rh, Ir, Pd, Pt or Au with oxygen or a halogen, the gap in r²SCAN was typically 30 to 50% narrower than HSE06's, which may itself be too wide."], "structure": {"cell": {"a": 5.125, "c": 13.944}, "sites": [["Sc", "3a", 0, 0, 0], ["Rh", "3b", 0, 0, 0.5], ["F", "18f", 0.0053, 0.3717, 0.2494]], "relaxed_in": "r²SCAN", "starting_structure": "a calculated one, made by putting other elements into a structure from the Materials Project or the Crystallography Open Database and relaxing it with the learned potential PET-OMat"}, "values": {"electronic_permittivity": 2.58, "refractive_index": 1.61, "principal_refractive_indices": [1.595, 1.595, 1.629], "birefringence": 0.033, "reflectance_below_the_gap": 0.054, "electronic_polarisability_Å3_per_formula_unit": 8.71, "electronic_permittivity_tensor": [[2.55, 0, 0], [0, 2.55, 0], [0, 0, 2.65]], "born_charges_e": [{"site": "Sc", "mean": 4.14, "tensor": [[4.01, -0.67, 0], [0.67, 4.01, 0], [0, 0, 4.4]]}, {"site": "Rh", "mean": 3.01, "tensor": [[2.94, 0.26, 0], [-0.26, 2.94, 0], [0, 0, 3.16]]}, {"site": "F", "mean": -1.19, "tensor": [[-1.39, -0.43, 0.79], [-0.57, -0.93, 0.54], [0.83, 0.48, -1.26]]}]}, "ground_state": {"method": "r²SCAN", "program": "dft", "energy_above_hull_meV_per_atom": 22, "magnetic_order": "none"}, "run_times": {"this_property": ["HSE06 single point (8 atoms, 50 k-points): 8 s on 16 vCPUs (AMD EPYC).", "HSE06 DFPT permittivity and Born charges with their ground state (8 atoms, 50 k-points, further k-points of its own for the field's response): 27 s on 16 vCPUs (AMD EPYC).", "Together these used 9.3 vCPU-minutes."]}}